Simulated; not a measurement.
{"formula": "YSc3Zr2", "space_group": "Cmcm", "property": "orbital make-up of the electronic states", "method": {"name": "r²SCAN, with Löwdin's projections of the states", "program": "our DFT code", "known_error": "In our tests on 61 crystals, our DFT code and VASP agreed within 0.05 eV on a centre and 1 point on a share nine times in ten, but another choice of orbitals often changes a share by 10 to 60% of itself, and typically moves a centre by 0.1 eV, or by 0.3 for an early metal's d and 0.7 for a metal's p."}, "notes": ["Our DFT code projects the states on free atoms' orbitals, made orthogonal by Löwdin's method, and our own script averages over energy, so counts and shares are approximate.", "A shell's centre is the mean energy of the middle 80% of its filled states, over all its element's atoms, and its marks are the means around their 10% and 90% points. Its count includes its share of the bonds, so a formally empty shell has one too.", "Energies are from the Fermi level, and states are counted down to −17 eV. A shell may have gaps between its marks, so its centre is a mean and needn't be a level. Weight in a distant band can pull a mark far out, and the centre too.", "Densities of states are of both spins, and are converged to about 5%, except beside narrow peaks and in dips. Those at the Fermi level are averaged over about 0.1 eV, so beside a steep edge they take in its tail.", "The rest of the states lies in shells that aren't named, such as most elements' outer s, or in no orbital, as between the atoms. Most metals' empty p shells aren't projected on, so their neighbours' counts and shares take in part of that weight.", "The d shells of Y and Sc are wide enough to take in part of the neighbours' states, so their weight in the filled states and at the Fermi level can be too high."], "caution": "The crystal's structure or ground state is in some doubt; see the notes after the results.", "values": {"filled_shells": {"Y 4d": {"electrons_per_atom": 2.3, "centre_eV": -1.01, "lower_mark_eV": -2.3, "upper_mark_eV": -0.2}, "Sc 3d": {"electrons_per_atom": 1.8, "centre_eV": -0.89, "lower_mark_eV": -2.1, "upper_mark_eV": -0.1}, "Zr 4d": {"electrons_per_atom": 3.1, "centre_eV": -1.18, "lower_mark_eV": -2.3, "upper_mark_eV": -0.3}}, "states_at_the_fermi_level_per_eV_per_atom": 1.34, "mean_states_per_eV_per_atom_in_ranges_from_the_fermi_level": {"−1.5 to 0 eV": 1.28, "−0.3 to 0 eV": 1.43, "0 to 0.3 eV": 1.16, "0 to 1.5 eV": 1.46}, "shares_at_the_fermi_level_percent": {"Sc 3d": 44, "Zr 4d": 24, "Y 4d": 14, "the rest": 18}, "states_at_the_fermi_level_per_eV_per_atom_of_its_element": {"Y 4d": 1.1, "Sc 3d": 1.18, "Zr 4d": 0.98}}, "structure": {"cell": {"a": 3.331, "b": 17.647, "c": 10.454}, "sites": [["Y", "4c", 0, 0.2211, 0.25], ["Sc", "4c", 0, 0.8992, 0.25], ["Sc", "8f", 0, 0.3446, 0.0071], ["Zr", "4a", 0, 0, 0], ["Zr", "4c", 0, 0.5545, 0.25]], "relaxed_in": "r²SCAN", "starting_structure": "a calculated one from the Alexandria database"}, "ground_state": {"method": "r²SCAN", "program": "our DFT code", "energy_above_hull_meV_per_atom": 76, "magnetic_order": "antiferromagnetic", "kind_of_order_is_decided_in_this_method": false}, "notes_on_the_results": {"notes": ["Within 1.5 eV of the Fermi level the density of states, per eV and atom and averaged over about 0.1 eV, is highest (1.81) at +1.20 eV. Within 1.5 eV of the Fermi level it is lowest (0.89) at the lower end of that range.", "The remaining notes are on the crystal's structure and ground state.", "The magnetic order is undecided, since the lowest states are too close to rank with confidence. Only some starts reach its moments, and DFT often gives such a metal moments that the real one lacks, so this one's may not be real."]}, "run_times": {"this_property": ["Our DFT code, r²SCAN single point with density of states (24 atoms, 96 k-points, 560-point k-mesh for the density of states, spin-polarised): 5.1 min on 16 vCPUs (AMD EPYC)."]}}